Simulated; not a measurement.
{"formula": "WMo3S8", "space_group": "P-6m2", "property": "core-level shift in X-ray photoemission", "of": {"line": "Mo 3d", "reference": "molybdenum, in space group 229"}, "method": {"name": "r²SCAN without spin–orbit coupling, with a core electron taken out of one atom in a supercell of 108 atoms, and the valence electrons relaxed (ΔSCF). Our own script subtracts the reference crystal's result", "program": "VASP 6.6.1, with our DFT code and pydefect 0.10.1 for a charged supercell's images", "known_error": "In our tests on 31 lines of mostly covalent crystals with a gap and no oxygen or halogen, it missed the measured shifts by 0.3 eV on average, usually too high, and by about 0.9 in diamond, AlN and ZnS, while in ionic oxides most shifts were about 1 eV too high."}, "notes": ["The hole leaves the supercell charged. The screening part includes a correction of −0.07 eV for its periodic images, with the electrons' permittivity of 5.7 to 14.3 that our DFT code gives in r²SCAN.", "Counted from the valence band's top, as the known error's measurements of such crystals are too, a shift tells as much of that top as of the atom's charge. Counted from the Fermi level, as most spectra are, the line would lie higher by up to that top's real distance from the conduction band. The top is r²SCAN's, whose error differs between kinds of state, so a small shift between two crystals with unlike tops may be the functional's.", "The sites of Mo are numbered as the structure lists them, and a value without a site is the mean over its atoms.", "A positive shift is a higher binding energy than the reference's. The initial-state part is from the level's depth in the ground state, and the screening part is positive where the hole is screened less well than in the reference. Satellites, vibrations and surfaces are left out.", "The level's depth is from the crystal's own cell, and the screening part from two runs of the supercell with the same settings, with the hole and without. There the hole's atom is a species of its own, and the others may have softer PAW files.", "The reference was calculated at its measured structure."], "caution": "The crystal's structure or ground state is in some doubt; see the notes after the results.", "structure": {"cell": {"a": 3.172, "c": 24.897}, "sites": [["W", "1a", 0, 0, 0], ["Mo", "1b", 0, 0, 0.5], ["Mo", "2h", "1/3", "2/3", 0.2503], ["S", "2g", 0, 0, 0.1878], ["S", "2g", 0, 0, 0.3128], ["S", "2h", "1/3", "2/3", 0.0627], ["S", "2h", "1/3", "2/3", 0.4375]], "relaxed_in": "r²SCAN+rVV10", "starting_structure": "a calculated one from the Alexandria database"}, "values": {"binding_energy_from_the_valence_band_top_eV": 228.73, "binding_energy_shift_eV": 0.83, "initial_state_part_eV": 0.58, "screening_part_eV": 0.25, "binding_energy_from_the_valence_band_top_by_site_eV": {"Mo1": 228.71, "Mo2": 228.74}, "binding_energy_shift_by_site_eV": {"Mo1": 0.81, "Mo2": 0.84}, "initial_state_part_by_site_eV": {"Mo1": 0.58, "Mo2": 0.58}, "screening_part_by_site_eV": {"Mo1": 0.23, "Mo2": 0.26}, "counted_from": "the valence band's top", "reference_counted_from": "the Fermi level"}, "ground_state": {"method": "r²SCAN+rVV10", "program": "our DFT code", "energy_above_hull_meV_per_atom": 0, "magnetic_order": "none"}, "notes_on_the_results": {"notes": ["The remaining notes are on the crystal's structure and ground state.", "The crystal's relaxation began in space group P3m1 with 12 atoms in the primitive cell, and ended within 0.03 Å of the higher symmetry of space group P-6m2.", "At its size, the gap in r²SCAN+rVV10 is typically 20 to 40% too narrow, by our tests, and can be under half the real one."]}, "run_times": {"this_property": ["Our DFT code, r²SCAN DFPT permittivity and Born charges with their ground state (12 atoms, 242 k-points, further k-points of its own for the field's response): 22 s on 16 vCPUs (AMD EPYC).", "pydefect, image-charge correction: 2 s on 4 vCPUs (AMD EPYC).", "Its runs, timed or not, include those on its reference."]}}